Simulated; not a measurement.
{"formula": "K4Nb6O17", "space_group": "Pnma", "property": "a calculation that gave no result", "of": "the gap in a hybrid made for molecules, with unscreened exchange at long range", "method": {"name": "a long-range corrected hybrid, starting from the crystal as relaxed in r²SCAN", "program": "The DFT code and perhaps", "settings": {"hybrid": "CAM-B3LYP"}, "in_general": "CAM-B3LYP (Yanai et al., 2004) and LC-ωPBE (Vydrov and Scuseria, 2006) lack a crystal's screening. Spin–orbit coupling and zero-point motion are left out. Allowing for those, in our tests CAM-B3LYP's gaps were 1 to 3 eV too wide in semiconductors and main-group oxides, and LC-ωPBE's 4 to 5, reaching 5 and 7 with partly filled d shells. CAM-B3LYP was within about 1 eV in alkali halides and alkaline-earth fluorides. The DFT code gives the levels and the moments. Our own scripts find the band edges, taking levels between the k-mesh's points from a like hybrid of shorter range."}, "notes": ["Its times may leave out other runs that it had begun."], "structure": {"cell": {"a": 33.088, "b": 7.829, "c": 6.496}, "sites": [["K", "4c", 0.0192, 0.25, 0.2214], ["K", "4c", 0.084, 0.25, 0.6629], ["K", "4c", 0.2174, 0.25, 0.3479], ["K", "4c", 0.281, 0.25, 0.8466], ["Nb", "4c", 0.4051, 0.25, 0.3574], ["Nb", "4c", 0.4514, 0.25, 0.8143], ["Nb", "8d", 0.1259, 0.0069, 0.2341], ["Nb", "8d", 0.1748, 0.0025, 0.7907], ["O", "4c", 0.0036, 0.25, 0.6286], ["O", "4c", 0.1199, 0.25, 0.211], ["O", "4c", 0.1694, 0.25, 0.7727], ["O", "4c", 0.3424, 0.25, 0.2813], ["O", "4c", 0.3805, 0.25, 0.6946], ["O", "4c", 0.4296, 0.25, 0.1056], ["O", "4c", 0.4545, 0.25, 0.5107], ["O", "8d", 0.068, 0.5118, 0.3057], ["O", "8d", 0.1087, 0.5125, 0.9091], ["O", "8d", 0.1488, 0.0033, 0.4937], ["O", "8d", 0.1793, 0.5018, 0.0889], ["O", "8d", 0.2255, 0.5238, 0.707]], "relaxed_in": "r²SCAN", "starting_structure": "a measured one from the Crystallography Open Database"}, "notes_on_the_results": {"notes": ["The run of CAM-B3LYP didn't finish."]}, "run_times": {"this_calculation": ["CAM-B3LYP single point (108 atoms, 9 k-points): 90 min on 32 vCPUs (AMD EPYC).", "The DFT code, double-range-separated hybrid single point with band energies, unfinished (108 atoms, 9 k-points, bands at 1 k-point): 10 h on 32 vCPUs (AMD EPYC).", "Together these used 368 vCPU-hours."]}}